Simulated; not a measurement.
{"series": "Crystals in Pm-3m with 1 Al and 3 X in the primitive cell: Hall coefficients", "what_changes": "the element X, and at times its site or the structure's type", "about": "These values are gathered from the members' own records, and the series may have further members that aren't given here. A pair of members is compared in the methods that have both. The methods disagree on it if two put it in opposite orders, each by more than any stated margin, and it's otherwise too close to tell if one is within that margin. Signs are counted likewise. A percentage is null where the mean size is within the margin. Agreement between methods doesn't show that they're right.", "quantities": [{"quantity": "the mean weak-field Hall coefficient at 295 K, for equal mean free paths, in 1e-10 m³/C", "methods_and_checks": [{"for": ["Ni3Al (Pm-3m)"], "about": "Plane-wave PAW DFT, on perfect crystals at zero pressure, some of which may really be disordered, or stable only at another pressure or temperature. The main method is r²SCAN. Every method takes the main one's 0 K lattice. The transport is semiclassical, and the scattering isn't calculated: all states are assumed to have equal paths. The mean is a third of the Hall tensor's trace, and is negative for electrons. Our lab check had no magnet. In 31 nonmagnetic metals our Hall coefficients missed it: for equal paths the main method's differed from the measured ones by a median of about 60%, and had the wrong sign in 6 of the 29 that aren't near zero. Some of those measurements are themselves doubtful."}, {"for": ["Zr3Al (Pm-3m)", "La3Al (Pm-3m)", "Pt3Al (Pm-3m)"], "about": "Plane-wave PAW DFT, on perfect crystals at zero pressure, some of which may really be disordered, or stable only at another pressure or temperature. The main method is r²SCAN. Every method takes the main one's 0 K lattice. The transport is semiclassical, and the scattering isn't calculated: all states are assumed to have equal paths. The mean is a third of the Hall tensor's trace, and is negative for electrons. Our Hall coefficients missed their lab check, which was fixed beforehand for equal paths. In 15 nonmagnetic compounds at room temperature, two of them silicides and none an aluminide, the main method's differed from the measured ones by a median 59%, with one sign wrong, and 5 of 14 elements' signs were wrong too. For equal times the compounds' differed by 57%, with no sign wrong. With the phonons' own scattering they differed by 39%, with no sign wrong, in the 14 that gave a value. Most of the measurements are of films or were read off figures, and three doubtful ones were left out. Other studies of three of our worst misses, which we looked for only afterwards, differ from those used by up to tenfold and lie nearer to ours, so these figures may overstate our errors up to twofold."}], "members": [{"member": "Ni3Al (Pm-3m)"}, {"member": "Zr3Al (Pm-3m)", "note": "In HSE06 the program warned of a possible lower state, with a gap or unpaired spins, though true metals can get that warning too. None was searched for. The mean Hall coefficient's sign depends on the scattering: r²SCAN's for equal paths is the opposite of that for the phonons' own scattering in PBEsol, and so may be wrong.", "r²SCAN": 3.45, "PBEsol": 2.26, "LAK": 3.19, "HSE06": 3.12, "r²SCAN with spin–orbit coupling": 3.45}, {"member": "La3Al (Pm-3m)", "note": "In HSE06 the program warned of a possible lower state, with a gap or unpaired spins, though true metals can get that warning too. None was searched for. Its lattice has imaginary harmonic phonons at 295 K in r²SCAN, of up to 5.2i meV. Whether the real crystal keeps this structure wasn't calculated. In r²SCAN the program warned that its phonons hadn't converged with their meshes.", "r²SCAN": -1.04, "PBEsol": -0.721, "LAK": -1.07, "HSE06": -0.299, "r²SCAN with spin–orbit coupling": -1.11}, {"member": "Pt3Al (Pm-3m)", "note": "In HSE06 the program warned of a possible lower state, with a gap or unpaired spins, though true metals can get that warning too. None was searched for. Its lattice has imaginary harmonic phonons at 295 K in r²SCAN, PBEsol and RPBE, of up to 4.3i meV. Whether the real crystal keeps this structure wasn't calculated.", "r²SCAN": 1.96, "PBEsol": 1.94, "LAK": 2.08, "HSE06": 1.96, "r²SCAN with spin–orbit coupling": 2.17}]}, {"quantity": "the mean weak-field Hall coefficient at 295 K, for equal relaxation times, in 1e-10 m³/C", "methods_and_checks": [{"for": ["Ni3Al (Pm-3m)"], "about": "Plane-wave PAW DFT, on perfect crystals at zero pressure, some of which may really be disordered, or stable only at another pressure or temperature. The main method is r²SCAN. Every method takes the main one's 0 K lattice. The transport is semiclassical, and the scattering isn't calculated: all states are assumed to have equal times. The mean is a third of the Hall tensor's trace, and is negative for electrons. Our lab check had no magnet. In 31 nonmagnetic metals our Hall coefficients missed it: for equal paths the main method's differed from the measured ones by a median of about 60%, and had the wrong sign in 6 of the 29 that aren't near zero. Some of those measurements are themselves doubtful."}, {"for": ["Zr3Al (Pm-3m)", "La3Al (Pm-3m)", "Pt3Al (Pm-3m)"], "about": "Plane-wave PAW DFT, on perfect crystals at zero pressure, some of which may really be disordered, or stable only at another pressure or temperature. The main method is r²SCAN. Every method takes the main one's 0 K lattice. The transport is semiclassical, and the scattering isn't calculated: all states are assumed to have equal times. The mean is a third of the Hall tensor's trace, and is negative for electrons. Our Hall coefficients missed their lab check, which was fixed beforehand for equal paths. In 15 nonmagnetic compounds at room temperature, two of them silicides and none an aluminide, the main method's differed from the measured ones by a median 59%, with one sign wrong, and 5 of 14 elements' signs were wrong too. For equal times the compounds' differed by 57%, with no sign wrong. With the phonons' own scattering they differed by 39%, with no sign wrong, in the 14 that gave a value. Most of the measurements are of films or were read off figures, and three doubtful ones were left out. Other studies of three of our worst misses, which we looked for only afterwards, differ from those used by up to tenfold and lie nearer to ours, so these figures may overstate our errors up to twofold."}], "members": [{"member": "Ni3Al (Pm-3m)"}, {"member": "Zr3Al (Pm-3m)", "note": "In HSE06 the program warned of a possible lower state, with a gap or unpaired spins, though true metals can get that warning too. None was searched for. The mean Hall coefficient's sign depends on the scattering: r²SCAN's for equal paths is the opposite of that for the phonons' own scattering in PBEsol, and so may be wrong.", "r²SCAN": 2.05, "PBEsol": 1.08, "LAK": 1.9, "HSE06": 1.91, "r²SCAN with spin–orbit coupling": 2.08}, {"member": "La3Al (Pm-3m)", "note": "In HSE06 the program warned of a possible lower state, with a gap or unpaired spins, though true metals can get that warning too. None was searched for. Its lattice has imaginary harmonic phonons at 295 K in r²SCAN, of up to 5.2i meV. Whether the real crystal keeps this structure wasn't calculated. In r²SCAN the program warned that its phonons hadn't converged with their meshes.", "r²SCAN": -0.788, "PBEsol": -0.27, "LAK": -1.16, "HSE06": -0.166, "r²SCAN with spin–orbit coupling": -0.751}, {"member": "Pt3Al (Pm-3m)", "note": "In HSE06 the program warned of a possible lower state, with a gap or unpaired spins, though true metals can get that warning too. None was searched for. Its lattice has imaginary harmonic phonons at 295 K in r²SCAN, PBEsol and RPBE, of up to 4.3i meV. Whether the real crystal keeps this structure wasn't calculated.", "r²SCAN": 1.9, "PBEsol": 1.63, "LAK": 2.0, "HSE06": 1.85, "r²SCAN with spin–orbit coupling": 0.891}]}, {"quantity": "the transverse magnetoresistance at 295 K, in 10 T and for a path of 10 nm, in %", "methods_and_checks": ["Plane-wave PAW DFT, on perfect crystals at zero pressure, some of which may really be disordered, or stable only at another pressure or temperature. The main method is r²SCAN. Every method takes the main one's 0 K lattice. The transport is semiclassical, and the scattering isn't calculated: all states are assumed to have equal paths. It's a mean over three axes at right angles, and has no lab check."], "members": [{"member": "Ni3Al (Pm-3m)"}, {"member": "Zr3Al (Pm-3m)", "note": "In HSE06 the program warned of a possible lower state, with a gap or unpaired spins, though true metals can get that warning too. None was searched for.", "r²SCAN": 1.5, "PBEsol": 1.7, "LAK": 1.4, "HSE06": 1.4, "r²SCAN with spin–orbit coupling": 1.5}, {"member": "La3Al (Pm-3m)", "note": "In HSE06 the program warned of a possible lower state, with a gap or unpaired spins, though true metals can get that warning too. None was searched for. Its lattice has imaginary harmonic phonons at 295 K in r²SCAN, of up to 5.2i meV. Whether the real crystal keeps this structure wasn't calculated. In r²SCAN the program warned that its phonons hadn't converged with their meshes.", "r²SCAN": 1.8, "PBEsol": 1.9, "LAK": 1.6, "HSE06": 1.7, "r²SCAN with spin–orbit coupling": 1.7}, {"member": "Pt3Al (Pm-3m)", "note": "In HSE06 the program warned of a possible lower state, with a gap or unpaired spins, though true metals can get that warning too. None was searched for. Its lattice has imaginary harmonic phonons at 295 K in r²SCAN, PBEsol and RPBE, of up to 4.3i meV. Whether the real crystal keeps this structure wasn't calculated.", "r²SCAN": 0.65, "PBEsol": 0.71, "LAK": 0.69, "HSE06": 0.6, "r²SCAN with spin–orbit coupling": 0.62}]}, {"quantity": "the mean weak-field Hall coefficient at 295 K, for the phonons' own scattering, in 1e-10 m³/C", "methods_and_checks": ["Plane-wave PAW DFT, on perfect crystals at zero pressure, some of which may really be disordered, or stable only at another pressure or temperature. The main method is r²SCAN. The linearised Boltzmann equation was solved at 295 K, at each functional's own 0 K lattice and without spin–orbit coupling, with harmonic phonons and their couplings from density-functional perturbation theory. It leaves out thermal expansion, anharmonicity, defects and all other scattering. The mean is a third of the Hall tensor's trace, and is negative for electrons. Our Hall coefficients missed their lab check, which was fixed beforehand for equal paths. In 15 nonmagnetic compounds at room temperature, two of them silicides and none an aluminide, the main method's differed from the measured ones by a median 59%, with one sign wrong, and 5 of 14 elements' signs were wrong too. For equal times the compounds' differed by 57%, with no sign wrong. With the phonons' own scattering they differed by 39%, with no sign wrong, in the 14 that gave a value. Most of the measurements are of films or were read off figures, and three doubtful ones were left out. Other studies of three of our worst misses, which we looked for only afterwards, differ from those used by up to tenfold and lie nearer to ours, so these figures may overstate our errors up to twofold."], "members": [{"member": "Zr3Al (Pm-3m)", "note": "In HSE06 the program warned of a possible lower state, with a gap or unpaired spins, though true metals can get that warning too. None was searched for. In PBEsol the program puts the Hall tensor's numerical error at over 5%. With the phonons' scattering, the methods disagree on the mean Hall coefficient's sign.", "r²SCAN": 1.27, "PBEsol": -0.089, "RPBE": 0.946}, {"member": "La3Al (Pm-3m)", "note": "In HSE06 the program warned of a possible lower state, with a gap or unpaired spins, though true metals can get that warning too. None was searched for. Its lattice has imaginary harmonic phonons at 295 K in r²SCAN, of up to 5.2i meV. Whether the real crystal keeps this structure wasn't calculated. In r²SCAN the program warned that its phonons hadn't converged with their meshes. In PBEsol and RPBE its mean free path is only a few atomic spacings, where the Boltzmann equation is unreliable. In PBEsol the program warned that its phonons hadn't converged with their meshes. There's no value in r²SCAN.", "PBEsol": -0.536, "RPBE": -0.921}, {"member": "Pt3Al (Pm-3m)", "note": "In HSE06 the program warned of a possible lower state, with a gap or unpaired spins, though true metals can get that warning too. None was searched for. Its lattice has imaginary harmonic phonons at 295 K in r²SCAN, PBEsol and RPBE, of up to 4.3i meV. Whether the real crystal keeps this structure wasn't calculated. There's no value in r²SCAN, PBEsol and RPBE."}], "agreement": {"margin": 0.05, "all methods": {"on_each_member's_sign": {"agree": 1, "disagree": 1}, "on_each_pair's_order": {"agree": 1, "disagree": 0}}, "RPBE against PBEsol": {"on_each_member's_sign": {"agree": 1, "disagree": 1}, "on_each_pair's_order": {"agree": 1, "disagree": 0}, "mean_difference": 0.325, "mean_absolute_difference_as_percent_of_the_mean_size": 227.2, "mean_absolute_difference_in_changes_between_members_as_percent_of_their_mean_size": 317.7}}}]}